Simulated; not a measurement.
{"property": "hyperfine couplings of a paramagnetic defect, as ESR and ENDOR would see them", "host": "bixbyite In₂O₃", "formula": "In2O3", "defect": "C on a site of O next to Sn on a site of In", "symbol": "C_O–Sn_In", "charge": 0, "spin_S": "1/2", "lies_on": "site 1 of In's 2 kinds (6 O at a mean 2.18 Å in the crystal)", "method": "Every coupling is calculated by DFT, and not measured, in the plane-wave PAW program VASP 6.6.1 (a patched build), with the tensors as in Szász, Hornos, Marsman and Gali (Phys. Rev. B 88, 075202). Each is under its method's name: the screened hybrid HSE06; DD-PBE0, an unscreened hybrid with a share of 1/ε∞ = 0.232 of exact exchange (with ε∞ from r²SCAN in our DFT code); the meta-GGA r²SCAN; or the GGA PBEsol. With less exact exchange a trapped carrier tends to spread further. The cell has 160 sites, on r²SCAN's lattice from our DFT code, with one mean-value k-point, a cutoff of 400 eV and the PAW files C, In_d, O and Sn_d_GW. The starting structure and the spin came from an earlier search over sites, shapes and spins, in r²SCAN and HSE06 in our DFT code. HSE06 relaxed it at that spin, aiming at forces under 0.05 eV/Å. Each method was then made self-consistent at that one structure and spin, from HSE06's orbitals. To show the one k-point's error, which is probably smaller in the hybrids, PBEsol was also run on a 2×2×2 Monkhorst–Pack mesh. The contact term includes VASP's perturbative term for the core's polarisation at C and O, which VASP finds with a GGA's potential in every method. It leaves out the frozen core's polarisation at In and Sn. The calculation is scalar-relativistic, with no spin–orbit coupling, and so has no g shift and no orbital term. It has no vibrations either. Nuclear spins, moments and abundances are from EasySpin's table, after Stone (IAEA INDC(NDS)-0658 and 0650).", "lab_check": "For nuclei other than transition-metal guests' own, the method passed its check against 73 measured couplings of 45 centres: HSE06's median error in a coupling's size was 7%, with 65 within 30%. DD-PBE0's was 7%, r²SCAN's 10% and PBEsol's 19%. HSE06's median error in 16 measured quadrupole couplings' sizes was 8%, and 58 of 71 centres had the point group of their source's model. Signs weren't checked, and many of the measured values were read from abstracts or from others' tables. Another 8 measured centres have no finished calculation.", "known_error": "In tests in HSE06 on a few centres, the largest coupling of the atom with the most spin changed by up to 7% in a cell twice as large (5 centres, in SiC, AlN, Si₃N₄ and HfO₂), by up to 3% with a higher cutoff and finer grids (9 centres), and by under 1% when relaxed further (10). In the first two of those tests, weaker couplings changed by up to 11% and 6%. All of those were at the Γ point. For five more centres in smaller cells of InGaZnO₄, In₂O₃ and ZnO, three of them at a mean-value point, the higher cutoff and finer grids changed none by over 4%. In narrower gaps the spin reaches further, and the errors are larger: for Se⁺ in Si, in PBEsol, 512 sites on a mesh changed the nearest Si's coupling by about 20%, and a weaker one by over a factor of two. Each PAW file was tested on a few small radicals or free ions, against all-electron X2C in PySCF in the same functional, with the coupling's operator by our own code. Each isotope below has VASP's error in a for the worst test with s-like spin, and for the worst with pure p or d spin, whose a comes from polarisation alone, where there was such a test. Those errors are percentages of the all-electron HSE06 value, and a positive one lies on the side away from zero. With p or d spin, much of r²SCAN's and PBEsol's difference from HSE06 in a is this error in the core's treatment, so b and the atoms' spins compare the functionals more fairly. The field gradients weren't tested in that way. Quadrupole couplings of B, Zn, Ga, Ge and In may be somewhat off. Searching 61 defects again, with three times the random moves, found a lower state at 7 of their 183 stable charges (4%).", "definitions": "Couplings are for H = S·A·I, with the state's whole spin S, and include the sign of the isotope's magnetic moment. The isotropic part a is the contact term. The axial part b is half of the dipolar principal value of largest size, so an axial tensor has a + 2b along its axis and a − b across it. At g = 2, 28.0 MHz splits a line by 1 mT. Vzz is the electric field gradient's principal value of largest size, and η is |Vxx − Vyy|/|Vzz|. In the methods other than HSE06, b and Vzz are from the principal values whose axes lie nearest to HSE06's. An atom's spin is the net spin, in electrons, of all the space that is nearer to it than to any other atom, so a vacancy's is shared among its neighbours. The parts by angular momentum are those within its PAW sphere, which misses much of a diffuse orbital and can take in some of a neighbour's. Places are in Å from the defect's middle. They and the axes are in the Cartesian frame of the primitive cell below. A small v is a vacancy.", "structure_in_HSE06": {"in_words": "One C lies on a 4-fold site of O, with 1 Sn at 2.12 Å and 3 In at 2.15 to 2.40 Å. One Sn lies on a 6-fold site of In, with 5 O at 2.09 to 2.16 Å and 1 C at 2.12 Å. Those two atoms are 2.12 Å apart.", "atoms_as_element_x_y_z_spin": ["C -0.63 0.45 -0.73 0.71", "Sn 0.63 -0.45 0.73 0.00", "O 1.91 -1.31 2.12 0.00", "O 1.59 -1.87 -0.55 0.01", "In -2.28 -0.45 -1.77 0.00", "O 2.16 0.81 -0.11 0.00", "O -0.75 -1.77 1.71 0.00", "O -0.30 0.95 2.09 0.05", "In 0.60 2.10 -1.45 0.00", "In -1.96 1.79 0.76 0.07", "O -0.70 -1.44 -2.94 0.04", "O -0.86 3.36 -0.16 0.04", "O -3.56 1.02 -0.54 0.03"]}, "spin_on_all_atoms_by_element": {"HSE06": {"C": 0.71, "In": 0.07, "O": 0.22, "Sn": 0.0}, "DD-PBE0": {"C": 0.71, "In": 0.07, "O": 0.22, "Sn": 0.0}, "r²SCAN": {"C": 0.7, "In": 0.06, "O": 0.24, "Sn": 0.0}, "PBEsol": {"C": 0.64, "In": 0.07, "O": 0.29, "Sn": 0.0}, "PBEsol on the mesh": {"C": 0.63, "In": 0.07, "O": 0.29, "Sn": 0.0}}, "isotopes": {"¹¹⁹Sn": {"I": "1/2", "γ/2π_MHz/T": -15.966, "natural_abundance_percent": 8.59, "tests_on_radicals": {"with s-like spin": {"all_electron_a_in_HSE06_MHz": -4108, "VASP's_error_percent": {"HSE06": -2, "r²SCAN": -3, "PBEsol": 4}}, "with pure p spin": {"all_electron_a_in_HSE06_MHz": -1134, "VASP's_error_percent": {"HSE06": -9, "r²SCAN": -22, "PBEsol": 8}}, "VASP's_error_in_b_in_HSE06_percent": 0}}, "¹³C": {"I": "1/2", "γ/2π_MHz/T": 10.708, "natural_abundance_percent": 1.07, "tests_on_radicals": {"with s-like spin": {"all_electron_a_in_HSE06_MHz": 288, "VASP's_error_percent": {"HSE06": 1, "r²SCAN": 9, "PBEsol": 5}}, "with pure p spin": {"all_electron_a_in_HSE06_MHz": 83.2, "VASP's_error_percent": {"HSE06": 5, "r²SCAN": 40, "PBEsol": 19}}, "VASP's_error_in_b_in_HSE06_percent": 3}}, "¹¹⁵In": {"I": "9/2", "γ/2π_MHz/T": 9.386, "Q_barn": 0.77, "natural_abundance_percent": 95.71, "tests_on_radicals": {"with s-like spin": {"all_electron_a_in_HSE06_MHz": 3007, "VASP's_error_percent": {"HSE06": -3, "r²SCAN": 0, "PBEsol": 1}}, "with pure p spin": {"all_electron_a_in_HSE06_MHz": -489, "VASP's_error_percent": {"HSE06": -3, "r²SCAN": 2, "PBEsol": -2}}, "VASP's_error_in_b_in_HSE06_percent": 0}}, "¹⁷O": {"I": "5/2", "γ/2π_MHz/T": -5.774, "Q_barn": -0.0256, "natural_abundance_percent": 0.038, "tests_on_radicals": {"with s-like spin": {"all_electron_a_in_HSE06_MHz": -275, "VASP's_error_percent": {"HSE06": 3, "r²SCAN": 15, "PBEsol": 6}}, "with pure p spin": {"all_electron_a_in_HSE06_MHz": -58.8, "VASP's_error_percent": {"HSE06": 5, "r²SCAN": 69, "PBEsol": 19}}, "VASP's_error_in_b_in_HSE06_percent": 2}}}, "about_the_shells": "No symmetry was imposed on the runs. The approximate point group has those of the crystal's operations that keep the nearby atoms within 0.07 Å (0.2 Å in a flexible network, if its bonds match), and the main spins and their couplings within 15%, in HSE06 or on a mesh if one was run. Spins and tensors are averaged over it, since the supercell and its k-point often have less symmetry than the defect. Where they split like nuclei by more than that, the group found is too low. A shell is the nuclei of one element that lie about as far from the defect's middle and whose principal values match within about 5% of the largest, by symmetry or by chance. Its values are their mean, and its place, neighbours and axis are those of one of them. Only the defect's own atoms, those with the most spin and the most strongly coupled are given, and none that lies nearly as close to the defect's image in the next cell. The values are for one frozen structure, whose spin can be gathered on fewer atoms than ESR finds. A real centre that hops or tunnels between like distortions shows their average, and one on another of the host's sites may differ.", "approximate_point_group": "C1", "shells": [{"nucleus": "¹¹⁹Sn", "count": 1, "role": "the defect's own", "place_Å": "0.63 -0.45 0.73", "from_the_nearest_atom_with_the_most_spin_Å": 2.12, "neighbours": "5 O at 2.09 to 2.16 Å and 1 C at 2.12 Å", "spin_on_each_atom": {"HSE06": -0.001, "DD-PBE0": -0.001, "r²SCAN": -0.002, "PBEsol": 0.0, "PBEsol on the mesh": 0.0}, "spin_in_its_sphere_in_HSE06": {"s": -0.011, "p": -0.004, "d": 0.005, "f": 0.004}, "isotropic_a_MHz": {"HSE06": 532, "DD-PBE0": 525, "r²SCAN": 523, "PBEsol": 493, "PBEsol on the mesh": 493}, "axial_b_MHz": {"HSE06": 7.8, "DD-PBE0": 7.66, "r²SCAN": 9.02, "PBEsol": 4.91, "PBEsol on the mesh": 5.06}, "principal_values_in_HSE06_MHz": [548, 531, 517]}, {"nucleus": "¹³C", "count": 1, "role": "the defect's own and the one with the most spin in HSE06", "place_Å": "-0.63 0.45 -0.73", "neighbours": "1 Sn at 2.12 Å and 3 In at 2.15 to 2.40 Å", "spin_on_each_atom": {"HSE06": 0.714, "DD-PBE0": 0.711, "r²SCAN": 0.705, "PBEsol": 0.639, "PBEsol on the mesh": 0.634}, "spin_in_its_sphere_in_HSE06": {"s": 0.02, "p": 0.337}, "isotropic_a_MHz": {"HSE06": 58.2, "DD-PBE0": 57.2, "r²SCAN": 126, "PBEsol": 58.9, "PBEsol on the mesh": 58.7}, "core's_part_of_a_in_HSE06_MHz": -68.8, "axial_b_MHz": {"HSE06": 58.0, "DD-PBE0": 58.0, "r²SCAN": 59.2, "PBEsol": 51.5, "PBEsol on the mesh": 51.1}, "principal_values_in_HSE06_MHz": [174, 0.64, -0.32], "axis_of_b_in_HSE06": "-0.44 0.54 0.72"}, {"nucleus": "¹¹⁵In", "count": 1, "place_Å": "-1.96 1.79 0.76", "from_the_nearest_atom_with_the_most_spin_Å": 2.4, "neighbours": "5 O at 2.12 to 2.29 Å and 1 C at 2.40 Å", "spin_on_each_atom": {"HSE06": 0.066, "DD-PBE0": 0.065, "r²SCAN": 0.06, "PBEsol": 0.061, "PBEsol on the mesh": 0.061}, "spin_in_its_sphere_in_HSE06": {"s": 0.018, "p": 0.029, "d": 0.019}, "isotropic_a_MHz": {"HSE06": 437, "DD-PBE0": 432, "r²SCAN": 366, "PBEsol": 456, "PBEsol on the mesh": 462}, "axial_b_MHz": {"HSE06": 44.2, "DD-PBE0": 44.1, "r²SCAN": 40.8, "PBEsol": 37.6, "PBEsol on the mesh": 37.4}, "principal_values_in_HSE06_MHz": [526, 395, 391], "axis_of_b_in_HSE06": "-0.54 0.63 0.56", "quadrupole_coupling_eQVzz/h_MHz": {"HSE06": 148, "DD-PBE0": 148, "r²SCAN": 143, "PBEsol": 148, "PBEsol on the mesh": 148}, "η_in_HSE06": 0.66}, {"nucleus": "¹¹⁵In", "count": 1, "place_Å": "0.60 2.10 -1.45", "from_the_nearest_atom_with_the_most_spin_Å": 2.18, "neighbours": "5 O at 2.14 to 2.43 Å and 1 C at 2.18 Å", "spin_on_each_atom": {"HSE06": -0.001, "DD-PBE0": -0.001, "r²SCAN": -0.003, "PBEsol": 0.0, "PBEsol on the mesh": 0.0}, "spin_in_its_sphere_in_HSE06": {"s": -0.008, "p": -0.003, "d": 0.004}, "isotropic_a_MHz": {"HSE06": -228, "DD-PBE0": -225, "r²SCAN": -225, "PBEsol": -214, "PBEsol on the mesh": -211}, "axial_b_MHz": {"HSE06": 4.45, "DD-PBE0": 4.4, "r²SCAN": 4.24, "PBEsol": 3.46, "PBEsol on the mesh": 3.63}, "principal_values_in_HSE06_MHz": [-236, -230, -220], "axis_of_b_in_HSE06": "0.02 0.83 0.55", "quadrupole_coupling_eQVzz/h_MHz": {"HSE06": -265, "DD-PBE0": -264, "r²SCAN": -251, "PBEsol": -236, "PBEsol on the mesh": -239}, "η_in_HSE06": 0.27}, {"nucleus": "¹¹⁵In", "count": 1, "place_Å": "-2.28 -0.45 -1.77", "from_the_nearest_atom_with_the_most_spin_Å": 2.15, "neighbours": "1 C at 2.15 Å and 5 O at 2.19 to 2.29 Å", "spin_on_each_atom": {"HSE06": 0.002, "DD-PBE0": 0.002, "r²SCAN": 0.001, "PBEsol": 0.003, "PBEsol on the mesh": 0.003}, "spin_in_its_sphere_in_HSE06": {"s": -0.005, "d": 0.004}, "isotropic_a_MHz": {"HSE06": -154, "DD-PBE0": -151, "r²SCAN": -157, "PBEsol": -143, "PBEsol on the mesh": -145}, "axial_b_MHz": {"HSE06": 6.48, "DD-PBE0": 6.47, "r²SCAN": 5.55, "PBEsol": 5.81, "PBEsol on the mesh": 5.68}, "principal_values_in_HSE06_MHz": [-162, -159, -141], "axis_of_b_in_HSE06": "0.99 0.13 0.01", "quadrupole_coupling_eQVzz/h_MHz": {"HSE06": -335, "DD-PBE0": -334, "r²SCAN": -319, "PBEsol": -307, "PBEsol on the mesh": -305}, "η_in_HSE06": 0.26}, {"nucleus": "¹⁷O", "count": 1, "place_Å": "-0.30 0.95 2.09", "from_the_nearest_atom_with_the_most_spin_Å": 2.88, "neighbours": "1 Sn at 2.16 Å and 3 In at 2.16 to 2.29 Å", "spin_on_each_atom": {"HSE06": 0.052, "DD-PBE0": 0.052, "r²SCAN": 0.053, "PBEsol": 0.06, "PBEsol on the mesh": 0.059}, "spin_in_its_sphere_in_HSE06": {"s": 0.003, "p": 0.043}, "isotropic_a_MHz": {"HSE06": -27.2, "DD-PBE0": -27.0, "r²SCAN": -27.6, "PBEsol": -23.2, "PBEsol on the mesh": -23.7}, "core's_part_of_a_in_HSE06_MHz": 6.92, "axial_b_MHz": {"HSE06": -9.01, "DD-PBE0": -9.06, "r²SCAN": -9.22, "PBEsol": -9.72, "PBEsol on the mesh": -9.59}, "principal_values_in_HSE06_MHz": [-45.2, -18.6, -17.8], "axis_of_b_in_HSE06": "0.39 -0.15 0.91", "quadrupole_coupling_eQVzz/h_MHz": {"HSE06": 1.83, "DD-PBE0": 1.82, "r²SCAN": 1.78, "PBEsol": 1.73, "PBEsol on the mesh": 1.77}, "η_in_HSE06": 0.41}, {"nucleus": "¹⁷O", "count": 1, "place_Å": "-0.86 3.36 -0.16", "from_the_nearest_atom_with_the_most_spin_Å": 2.98, "neighbours": "4 In at 2.12 to 2.32 Å", "spin_on_each_atom": {"HSE06": 0.045, "DD-PBE0": 0.045, "r²SCAN": 0.047, "PBEsol": 0.056, "PBEsol on the mesh": 0.053}, "spin_in_its_sphere_in_HSE06": {"s": 0.003, "p": 0.04}, "isotropic_a_MHz": {"HSE06": -19.7, "DD-PBE0": -19.4, "r²SCAN": -20.3, "PBEsol": -16.7, "PBEsol on the mesh": -17.3}, "core's_part_of_a_in_HSE06_MHz": 6.41, "axial_b_MHz": {"HSE06": -8.23, "DD-PBE0": -8.28, "r²SCAN": -8.6, "PBEsol": -9.42, "PBEsol on the mesh": -9.02}, "principal_values_in_HSE06_MHz": [-36.2, -11.9, -11.0], "axis_of_b_in_HSE06": "0.24 0.95 -0.18", "quadrupole_coupling_eQVzz/h_MHz": {"HSE06": 3.17, "DD-PBE0": 3.17, "r²SCAN": 3.08, "PBEsol": 3.09, "PBEsol on the mesh": 3.06}, "η_in_HSE06": 0.48}, {"nucleus": "¹⁷O", "count": 1, "place_Å": "-0.70 -1.44 -2.94", "from_the_nearest_atom_with_the_most_spin_Å": 2.91, "neighbours": "4 In at 2.16 to 2.21 Å", "spin_on_each_atom": {"HSE06": 0.043, "DD-PBE0": 0.043, "r²SCAN": 0.048, "PBEsol": 0.056, "PBEsol on the mesh": 0.054}, "spin_in_its_sphere_in_HSE06": {"s": 0.003, "p": 0.034}, "isotropic_a_MHz": {"HSE06": -21.8, "DD-PBE0": -21.6, "r²SCAN": -23.2, "PBEsol": -18.2, "PBEsol on the mesh": -18.4}, "core's_part_of_a_in_HSE06_MHz": 5.48, "axial_b_MHz": {"HSE06": -6.86, "DD-PBE0": -6.93, "r²SCAN": -7.75, "PBEsol": -8.75, "PBEsol on the mesh": -8.29}, "principal_values_in_HSE06_MHz": [-35.5, -15.1, -14.8], "axis_of_b_in_HSE06": "-0.01 0.66 0.75", "quadrupole_coupling_eQVzz/h_MHz": {"HSE06": 1.11, "DD-PBE0": 1.1, "r²SCAN": 1.0, "PBEsol": 0.74, "PBEsol on the mesh": 0.69}, "η_in_HSE06": 0.5}], "agreement_between_methods": {"about": "Each is against HSE06. The overlap is 1 − Σ|s − s′|/Σ(|s| + |s′|) over all atoms, and is 1 where their spins are the same. The counts and the mean are over the shells above that have a principal value of 5 MHz or more in HSE06, and the mean is of the changes' sizes, in the principal value whose axis lies nearest to that of HSE06's largest. DD-PBE0 has nearly HSE06's share of exact exchange in this host, so their agreement is little test.", "DD-PBE0": {"overlap_of_the_atoms'_spins": 1.0, "shells_with_the_same_sign_of_a": "8 of 8", "same_strongest_shell": true, "mean_change_in_the_largest_principal_value_percent": 1}, "r²SCAN": {"overlap_of_the_atoms'_spins": 0.98, "shells_with_the_same_sign_of_a": "8 of 8", "same_strongest_shell": true, "mean_change_in_the_largest_principal_value_percent": 9}, "PBEsol": {"overlap_of_the_atoms'_spins": 0.92, "shells_with_the_same_sign_of_a": "8 of 8", "same_strongest_shell": false, "mean_change_in_the_largest_principal_value_percent": 5}}, "host_crystal": {"space_group": "Ia-3", "primitive_cell_Å": ["5.0785 5.0785 5.0785", "5.0785 -5.0785 -5.0785", "-5.0785 5.0785 -5.0785"], "supercell_matrix": [[-1, 1, 0], [-1, -1, -2], [-1, -2, -1]], "nearest_image_Å": 14.4}, "run_times": ["a rough start in PBEsol or PBEsol+U, an HSE06 relaxation, and the couplings in HSE06 and then in the three other methods, and in PBEsol on a mesh, in VASP (160 atoms): 14,479 s on 32 vCPUs (Intel Xeon)."]}